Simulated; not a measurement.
{"title": "On bare bixbyite Y₂O₃(111), B(CH₃)₃ converts the oxide: one Y atom leaves with CH₃ ligands, and the rest of the reagent stays", "sort": "conversion", "process": "A model of a step in thermal atomic layer etching. Materials and reagents are varied systematically, so this pair needn't be a known or workable etch.", "surface": "bare bixbyite Y₂O₃(111). The reacting atom is one of the top Y atoms, chosen for its low coordination. It starts with 5 O as neighbours.", "notation": "Each energy is that of its equation's right side less the left, so it's negative where energy is released. What isn't in square brackets is a gas.", "series": [{"series": "On oxides, B(CH₃)₃ converts the oxide: a metal atom leaves with CH₃ ligands, and the rest of the reagent stays", "what_changes": "the surface", "here": "bare bixbyite Y₂O₃(111)"}, {"series": "On the (111) face of a bixbyite oxide, B(CH₃)₃ converts the oxide: a metal atom leaves with CH₃ ligands, and the rest of the reagent stays", "what_changes": "the compound", "here": "Y₂O₃"}, {"series": "On bare bixbyite Y₂O₃(111), a reagent converts the oxide: one Y atom leaves with CH₃ ligands, and the rest of the reagent stays", "what_changes": "the reagent", "here": "B(CH₃)₃"}, {"series": "On bare bixbyite Y₂O₃(111), M(CH₃)₃ converts the oxide: one Y atom leaves with CH₃ ligands, and the rest of the reagent stays", "what_changes": "the central atom M", "here": "B"}], "method": {"slab": "The slab was cut from the bulk crystal, with 3 trilayers, of which the lowest is held. Its back is bare and relaxed. For this record DFT relaxed all but the 40 held atoms of the slab's 120 (Y₄₈O₇₂), in a periodic cell of 14.97 by 14.97 Å at 120° (1.94 nm²) that is 27.5 Å high.", "dft": "Plane-wave PAW DFT in our DFT code, with a cutoff of 570 eV (around which the plane waves fade out), the Γ point alone, Gaussian smearing of 0.02 eV and a dipole correction. Each gas is one molecule in a box, at the same cutoff. Structures were converged on r²SCAN+rVV10's own forces, to 0.03 eV/Å unless a doubt says otherwise, by our optimiser, in which a learned potential only chooses the next point. Each energy is then a single point with a search for lower electronic states, magnetic ones included. The values in HSE06-D3(BJ), rev-vdW-DF2, RPBE and ωB97M-V are such single points on r²SCAN+rVV10's structures, and not those methods' own minima or saddles. RPBE has no dispersion term, so can put a state that dispersion binds, as it does a large adsorbed molecule, far too high.", "search": "Each changed surface was searched with the potential PET-MAD-S 1.6, learned from r²SCAN without spin, with D3(BJ) added, in 576 relaxations from random starts, short hot dynamics, ligands placed anew and hops of anions. Only forms in which every ligand is whole and bonded to some metal atom or the new centre, and no other metal atom has moved by over 1.6 Å, were counted. Those counts include a deeper search, from new starts and with more moves of anions, for the surface with 1 B in place of its Y atom. Molecules' shapes and spins were searched with the learned potential OrbMol-v2. DFT relaxed the lowest one or few of each, and its own lowest is given. A lower form may exist."}, "known_errors": ["This sort of step hasn't been checked against measurements on surfaces.", "A search with twice the effort and another seed led DFT to a form of one of the changed surfaces over 0.1 eV lower in 11 of 46 repeated cases (by up to 1.33 eV). Those repeats were made without any deeper search. On halides, slabs with 1.5 to 2.1 times the atoms changed 12 cases' energies by 0.076 eV on average (2.1% of their mean size), and by at most 0.22. VASP, on the same structures and where it found the same total moments, changed 26 cases' energies by 0.035 eV on average (1.3% of their mean size), and by at most 0.18. A finer k-mesh changed 24 cases' energies by 0.007 eV on average (0.2% of their mean size), and by at most 0.08.", "With two or more ligands on the atom, one search alone can miss a far lower form. ", "Molecules and crystals passed our check of the changes between like cases, against measured or tabulated enthalpies, which include the vibrations that these energies lack. r²SCAN+rVV10's mean errors, with their shares of the enthalpies' mean size, were 0.17 eV (5%) for 19 sublimations of halides, 0.10 eV (9%) for 13 gaseous dimers and adducts, 0.31 eV (33%) for 9 gas reactions that each exchange two to four F for Cl (half of it from InF₃ alone) and 0.33 eV (35%) for 4 reactions that form gaseous acetylacetonates. In the first two groups its values mostly lie above the enthalpies. On r²SCAN+rVV10's structures the four shares were 4, 8, 50 and 52% in HSE06-D3(BJ); 11, 10, 39 and 46% in rev-vdW-DF2; 43, 42, 41 and 53% in RPBE; 4, 5, 35 and 24% in ωB97M-V.", "Energies are electronic ones, extrapolated to no smearing, with no zero-point, thermal or entropy terms and no spin–orbit coupling. They hold for this slab and coverage, and the slab's size wasn't varied for this case.", "These are differences between minima. No barrier was calculated, nor any decomposition of the ligands, and each gas is the one written molecule, though some would condense or form larger ones.", "A conversion counts from the free reagent and the bare surface, so it includes the binding of all that stays. The merely adsorbed reagent may lie far lower, so a negative value doesn't show that the oxide is etched."], "values": [{"quantity": "energy of the conversion", "definition": "[the starting surface] + B(CH₃)₃ → [the surface with 1 B in place of its Y atom] + Y(CH₃)₃", "eV": {"r²SCAN+rVV10": 6.21, "HSE06-D3(BJ)": 6.32, "rev-vdW-DF2": 6.0, "RPBE": 5.47, "ωB97M-V": 6.35}, "agreement": "The 4 methods with dispersion agree on the sign, and span 0.35 eV, or 6% of r²SCAN+rVV10's value. RPBE, without dispersion, has the same sign as r²SCAN+rVV10."}], "notes": ["In the converted surface, 2 of the surface's own O have changed site. That state's energy includes this, on which the methods can differ much."], "states": {"about": "All of these are r²SCAN+rVV10's, unless a key names another method. An atom's number is its place in the cell, and a bonded neighbour is any atom within about 1.3 times the sum of the covalent radii. A slab's gap and edges are those of the whole thin slab at its k-points, surface states and underside included, so they aren't the material's own. Where a molecule has no bound empty level, its LUMO is a state of its box. The dipole is the whole cell's, and is positive where its positive end is on top. Numbers differ from state to state. Positions are those of the reacting atom, its ligands and their bonded neighbours, or of the atoms around a vacancy, with the vacuum along +z.", "each": [{"state": "the starting surface", "formula": "Y₄₈O₇₂", "bonded_neighbours_Å": {"Y106": "O115 2.18, O80 2.20, O111 2.24, O109 2.24, O88 2.40"}, "bonds_that_tie_it_to_the_surface_Å": {"Y106": [2.18, 2.2, 2.24, 2.24, 2.4]}, "bader_charges_e": {"Y106": 2.19}, "gap_eV": {"r²SCAN+rVV10": 3.51, "HSE06-D3(BJ)": 4.38}, "band_edges_from_the_vacuum_eV": {"r²SCAN+rVV10": {"highest_filled": -5.7, "lowest_empty": -2.19}, "HSE06-D3(BJ)": {"highest_filled": -6.37, "lowest_empty": -1.99}}, "dipole_e_Å": 0.0, "positions_Å": "O80 9.28 3.36 11.06; O88 9.46 0.75 12.39; Y106 9.36 3.00 13.22; O109 7.29 2.23 13.59; O111 9.39 5.20 13.59; O115 11.37 2.33 13.72"}, {"state": "B(CH₃)₃", "formula": "BC₃H₉", "bonded_neighbours_Å": {"B1": "C10 1.57, C2 1.57, C6 1.57"}, "bader_charges_e": {"B1": 2.08, "C10": -0.67}}, {"state": "the surface with 1 B in place of its Y atom", "formula": "Y₄₇BO₇₂", "other_starts_relaxed_by_dft_lie_higher_by_eV": [0.06, 0.12, 0.12], "bonded_neighbours_Å": {"B120": "O111 1.36, O110 1.38, O80 1.40"}, "bonds_that_tie_it_to_the_surface_Å": {"B120": [1.36, 1.38, 1.4]}, "bader_charges_e": {"B120": 2.4}, "gap_eV": {"r²SCAN+rVV10": 3.45, "HSE06-D3(BJ)": 4.3}, "band_edges_from_the_vacuum_eV": {"r²SCAN+rVV10": {"highest_filled": -5.61, "lowest_empty": -2.16}, "HSE06-D3(BJ)": {"highest_filled": -6.26, "lowest_empty": -1.96}}, "dipole_e_Å": 0.01, "positions_Å": "O80 9.40 3.54 11.23; O110 9.56 4.97 13.20; O111 7.58 3.81 12.71; B120 8.90 4.04 12.45"}, {"state": "Y(CH₃)₃", "formula": "YC₃H₉", "bonded_neighbours_Å": {"Y1": "C6 2.33, C10 2.33, C2 2.33"}, "bader_charges_e": {"Y1": 1.97, "C2": -0.55, "C6": -0.55, "C10": -0.55}, "homo_lumo_gap_eV": {"r²SCAN+rVV10": 3.41, "HSE06-D3(BJ)": 3.9}, "positions_Å": "Y1 9.30 8.44 9.01; C2 7.37 7.20 9.49; H3 7.43 6.64 10.43; H4 6.53 7.90 9.60; H5 7.08 6.49 8.71; C6 9.71 9.83 10.83; H7 9.95 9.31 11.77; H8 10.51 10.57 10.66; H9 8.80 10.41 11.03; C10 8.83 9.79 7.17; H11 9.60 10.55 6.96; H12 8.64 9.25 6.24; H13 7.91 10.35 7.39"}]}, "run_times": ["r²SCAN+rVV10 relaxation in our DFT code, with the learned potential PET-MAD choosing the steps, 5 runs (120 atoms): 65 to 148 s each on 16 vCPUs (AMD EPYC, Intel Xeon).", "r²SCAN+rVV10 single point in our DFT code, with a search for lower electronic states, 5 runs (120 atoms): 198 to 595 s each on 16 vCPUs (AMD EPYC, Intel Xeon).", "search for low forms with the learned potential PET-MAD and D3(BJ), 4 runs (120 to 122 atoms): 1,667 to 5,204 s each on 16 vCPUs (AMD EPYC).", "search for low forms with the learned potential PET-MAD and D3(BJ) (120 atoms): 2,345 s on 32 vCPUs (AMD EPYC).", "rev-vdW-DF2 single point in our DFT code, with a search for lower electronic states, 2 runs (120 atoms): 75 to 151 s each on 16 vCPUs (AMD EPYC, Intel Xeon).", "RPBE single point in our DFT code, with a search for lower electronic states, 2 runs (120 atoms): 60 to 64 s each on 16 vCPUs (AMD EPYC).", "HSE06-D3(BJ) single point in our DFT code, with a search for lower electronic states (120 atoms): 18 s on one H200.", "ωB97M-V single point in our DFT code, with a search for lower electronic states (120 atoms): 44 s on one H200.", "search for a molecule's low forms with the learned potential OrbMol-v2, 2 runs (13 atoms): 21 to 22 s each on 8 vCPUs (AMD EPYC, Intel Xeon).", "r²SCAN+rVV10 relaxation of a molecule in our DFT code, with the learned potential OrbMol-v2 choosing the steps, 2 runs (13 atoms): 19 to 32 s each on 16 vCPUs (AMD EPYC).", "r²SCAN+rVV10 single point of a molecule in our DFT code, with a search for lower electronic states, 2 runs (13 atoms): 42 to 58 s each on 8 vCPUs (AMD EPYC).", "rev-vdW-DF2 single point of a molecule in our DFT code, with a search for lower electronic states, 2 runs (13 atoms): 24 to 47 s each on 8 vCPUs (AMD EPYC).", "RPBE single point of a molecule in our DFT code, with a search for lower electronic states, 2 runs (13 atoms): 14 to 24 s each on 8 vCPUs (AMD EPYC, Intel Xeon).", "HSE06-D3(BJ) single point of a molecule in our DFT code, with a search for lower electronic states (13 atoms): 39 s on 8 vCPUs (AMD EPYC).", "a run of our DFT code that needed more memory (13 atoms): 47 s on 8 vCPUs (AMD EPYC).", "ωB97M-V single point of a molecule in our DFT code, with a search for lower electronic states, 2 runs (13 atoms): 16 to 17 s each on one H200.", "HSE06-D3(BJ) single point in our DFT code, with a search for lower electronic states (120 atoms): 955 s on 16 vCPUs (Intel Xeon).", "ωB97M-V single point in our DFT code, with a search for lower electronic states (120 atoms): 2,458 s on 16 vCPUs (AMD EPYC).", "HSE06-D3(BJ) single point of a molecule in our DFT code, with a search for lower electronic states (13 atoms): 9 s on one H200."]}